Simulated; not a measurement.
{"formula": "NbRhPtCu", "space_group": "I-4m2", "property": "optical response and colour of a metal", "method": {"name": "r²SCAN", "program": "dft", "known_error": "In our tests on 21 metals, its reflectance near 633 nm missed the measured one by 4 percentage points in the median, but by 19 to 28 in copper, TiN and AuAl₂, and in an earlier test by 38 in VN."}, "notes": ["The spectrum is that of independent particles, without local fields or spin–orbit coupling. The free electrons' damping isn't calculated, but taken as 0.1 eV. The transitions between bands are smeared by 0.1 eV, and their lifetimes, which would smooth peaks and dips, are left out.", "A reflectance is a flat surface's at normal incidence, and the colour is that of its mirror reflection in daylight. They and ε are means over polarisations. The film is free-standing and has that mean ε, and the sunlight is AM1.5G. The sphere is far smaller than the wavelength, and a value for a range is a mean over photon energy.", "r²SCAN puts the filled d bands of Cu too high, so any transitions from them begin too low, in a true metal by some tenths of an eV.", "The lowest plasmon is taken as the first energy at which ε₁ rises through zero with an ε₂ under 2, or under 5 if that zero is sharp. The strongest peak of energy loss can lie far higher. Over 8 eV ε₁ often grazes zero, so the plasmon can be many eV wide, and another zero could have counted. Its energy hasn't been tested against measurement."], "values": {"unscreened_plasma_energy_of_free_electrons_eV": 5.19, "least_unscreened_plasma_energy_over_polarisations_eV": 4.64, "polarisation_of_plasmon_and_onset": "along c", "lowest_plasmon_eV": 13.14, "interband_onset_eV": null, "reflectance_percent": {"450 nm": 55, "550 nm": 55, "633 nm": 55, "650 nm": 55}, "permittivity_at_633_nm": {"ε1": 10, "ε2": 28}, "interband_ε2": {"0.5 eV": 2.9, "0.75 eV": 9.3, "1 eV": 22, "1.25 eV": 30, "1.5 eV": 31, "2 eV": 28, "3 eV": 25, "5 eV": 8.8}, "colour_CIELAB": {"L*": 79, "a*": 0, "b*": 0, "C*": 1}, "sunlight_absorbed_by_an_opaque_piece_percent": 43, "daylight_through_a_10_nm_film_percent": 16, "width_of_hyperbolic_range_eV": 0.0, "absorption_of_a_small_sphere_in_water_um2_per_um3": {"400 to 700 nm": 8.6, "700 to 1350 nm": 3.7}, "mean_interband_ε2_from_800_to_2500_nm": 20}, "structure": {"cell": {"a": 3.934, "c": 7.481}, "sites": [["Nb", "2a", 0, 0, 0], ["Rh", "2c", 0, 0.5, 0.25], ["Pt", "2d", 0, 0.5, 0.75], ["Cu", "2b", 0, 0, 0.5]], "relaxed_in": "r²SCAN", "starting_structure": "a calculated one from the Alexandria database"}, "ground_state": {"method": "r²SCAN", "program": "dft", "energy_above_hull_meV_per_atom": 0, "magnetic_order": "none"}, "notes_on_the_results": {"notes": ["The free electrons' plasma energy is 5.19 eV (4.6 across c and 6.1 along c). The plasmon is given for light polarised along c, where the crystal conducts best. That polarisation's ε₁ first rises through zero at 0.98 eV, but with an ε₂ of 21 that is too damped to count as a plasmon. The lowest zero that is sharp, or has little loss, is the plasmon at 13.14 eV.", "Up to 8 eV, the mean ε₂ of the transitions between bands has a local peak of 32 at 1.5 eV. For light polarised along c, the ε₂ of the transitions between bands is already over 1 at 0.3 eV, the lowest energy that is looked at, so no onset is given. A clear window, in which it stays under 1 just above the plasmon, is looked for only where the plasmon lies under 5 eV.", "The absorption of a small sphere of it in water has no strong, clear peak between 0.5 and 5 eV, but rises to 50 μm² per μm³ by 5 eV. The sphere's plasmon needs ε₁ near −3.5 and a small ε₂.", "From 3.34 eV to 3.78 eV, ε₁ is negative for one polarisation and positive for another, and that is the widest of several such stretches. But to count as hyperbolic it has to be larger in size than ε₂ in both, and no such range is 0.05 eV wide. Within that stretch it comes nearest at 3.62 eV, where ε is −4.6 + 26i across c and 5.1 + 29i along c."]}, "run_times": {"this_property": ["r²SCAN single point with independent-particle optics (4 atoms, 1,024 k-points, 34 empty bands, k·p interpolation between the k-points): 6.7 min on 4 vCPUs (AMD EPYC)."]}}